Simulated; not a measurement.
{"property": "migration barrier of a dopant or an impurity", "host": "GaN", "host_structure": "wurtzite", "guest": "Sn", "defect": "interstitial Sn", "charge": 2, "unpaired_electrons": 0, "choice_of_charge": "A rough first look in r²SCAN tried the charges +4, +2 and 0. This one was taken as the lowest of those over part of the gap. It needn't be the stable one at a given Fermi level.", "definition": "The highest point of the lowest path that was found on which the guest can travel without end in at least one direction, counted from the defect's lowest form (a form is a relaxed local minimum), at a fixed charge and spin. As for diffusion in equilibrium, the path needn't pass through that form, though a guest that starts there has to get out of it first. The guest may take a host atom's site while that atom stays beside it (within 3.3 Å for the lowest form, unless the path has a lower one, and about 4.7 Å on the way, or 0.3 Å more in the larger cell). It leaves out the energy to form the defect, and any trapping at others.", "method": "Plane-wave PAW DFT in our DFT code, on the host's r²SCAN lattice, with the supercell fixed and all atoms free. Forms were relaxed from many starts and joined by climbing-image elastic bands, in r²SCAN at 420 eV, in 96 sites with one mean-value k-point. The search then went on from its low forms and hops in 300 sites with one mean-value k-point. In all it took 226 relaxations and 198 bands in r²SCAN. r²SCAN's barrier is from single points on the deciding structures, at 520 eV with 2×2×2 k-points. HSE06's adds to each of those the change from r²SCAN to HSE06 in the 96-site cell, where both relaxed the forms and the bands. HSE06 had no search of its own. The barrier has no spin polarisation. Single points at 420 eV, with the searches' k-points, then tested the lowest form and the highest saddle against r²SCAN's triplet and, if that lay under 2.5 eV above, against a start with opposite spins. Warnings about magnetism can come from those. A charged cell has a uniform background, and no correction, which would nearly cancel in a barrier. There is no zero-point, thermal, spin–orbit or added dispersion term.", "known_errors": "Against measured barriers of interstitials, r²SCAN missed 13 in covalent semiconductors, mostly silicon, by 0.11 eV on average (at worst 0.75 too low); 5 of H, Li and He in TiO₂, SnO₂ and In₂O₃ by 0.42 eV on average (at worst 1.15 too low); and 10 loosely measured ones, most in nitrides, by 0.43 eV on average (at worst 1.15 too low). HSE06 did about as well. None was of a halogen or in HfO₂, ZrO₂ or Al₂O₃, and a measured barrier can include trapping or be along a harder direction. The search can miss a lower form or path. A second one, with other random starts and twice the effort, moved 3 of 97 barriers by over 0.1 eV. VASP, on the same structures, came within 0.02 eV of 18 r²SCAN barriers of closed-shell defects in hosts with a gap, on average, and 0.11 at worst.", "migration_barrier_eV": {"r2SCAN": 1.33, "HSE06": 1.34}, "r2SCAN_barrier_is_for_travel": "within the (0 0 1) plane", "directions": {"about": "These are r²SCAN's as relaxed, and those by extent count from form A. Directions and planes are in the conventional cell, and stand for their equivalents, which together may span more dimensions than one path does. All but the lowest had a lighter search, and so are upper bounds.", "r2SCAN_barriers_by_extent_of_travel_eV": {"within the (0 0 1) plane": 1.33, "in all three dimensions": 2.3}, "if_it_never_rests_on_a_host_site": {"r2SCAN_barrier_eV": 0.52, "from_a_form_whose_r2SCAN_energy_is_eV": 1.02, "which_is": "Sn between the sites. Nearest to the guest are 1 N at 2.01 Å, 2 N at 2.29 Å and 1 Ga at 2.45 Å."}}, "path": {"about": "Structures and energies here are r²SCAN's as relaxed, before the final single points, and energies count from form A. A letter stands for all of a form's copies by symmetry, and a hop may be taken either way. Up to five of the lowest forms are listed, with those on the path. Other atoms than those named may lie well off their sites.", "forms": {"A": {"r2SCAN_energy_eV": 0.0, "is": "Sn on a site of Ga, with a displaced Ga atom 2.5 Å from it. Nearest to the guest are 4 N at 2.07 to 2.14 Å and 1 Ga at 2.52 Å."}, "B": {"r2SCAN_energy_eV": 0.09, "is": "Sn 0.5 Å from a site of Ga, with a displaced Ga atom 2.4 Å from it. Nearest to the guest are 3 N at 2.03 to 2.09 Å and 1 Ga at 2.39 Å."}, "C": {"r2SCAN_energy_eV": 0.43, "is": "Sn on a site of Ga, with a displaced Ga atom 2.9 Å from it. Nearest to the guest are 4 N at 2.03 to 2.08 Å."}, "D": {"r2SCAN_energy_eV": 0.57, "is": "Sn on a site of Ga, with a displaced Ga atom 3.2 Å from it. Nearest to the guest are 4 N at 2.04 to 2.09 Å."}, "E": {"r2SCAN_energy_eV": 0.66, "is": "Sn on a site of Ga, with a displaced Ga atom 2.6 Å from it. Nearest to the guest are 4 N at 2.03 to 2.09 Å."}, "F": {"r2SCAN_energy_eV": 1.02, "is": "Sn between the sites. Nearest to the guest are 1 N at 2.01 Å, 2 N at 2.29 Å and 1 Ga at 2.45 Å."}, "G": {"r2SCAN_energy_eV": 1.26, "is": "Sn 0.5 Å from a site of Ga, with a displaced Ga atom 2.4 Å from it. Nearest to the guest are 2 N at 2.03 to 2.04 Å and 1 Ga at 2.37 Å."}, "H": {"r2SCAN_energy_eV": 1.28, "is": "Sn between the sites. Nearest to the guest are 2 N at 2.03 to 2.13 Å, 1 N at 2.33 Å and 1 Ga at 2.40 Å."}}, "hops": [{"hop": 1, "between": ["H", "F"], "largest_moves": "Ga by 0.7 Å and Sn by 0.6 Å", "r2SCAN_energies_along_it_eV": [1.28, 1.3, 1.22, 1.09, 1.02]}, {"hop": 2, "between": ["G", "H"], "largest_moves": "Sn by 0.9 Å and Ga by 0.9 Å", "r2SCAN_energies_along_it_eV": [1.26, 1.26, 1.33, 1.31, 1.27], "is_the_highest": true}, {"hop": 3, "between": ["G", "G"], "largest_moves": "N by 0.4 Å and N by 0.4 Å", "r2SCAN_energies_along_it_eV": [1.26, 1.27, 1.27, 1.27, 1.26]}, {"hop": 4, "between": ["F", "F"], "largest_moves": "Sn by 1.1 Å", "r2SCAN_energies_along_it_eV": [1.02, 1.19, 1.23, 1.22, 1.02]}], "a_sequence_of_hops_that_repeats": [1, 2, 3, 2, 1, 4], "at_the_highest_saddle": "Nearest to the guest are 2 N at 2.00 to 2.06 Å and 1 Ga at 2.35 Å.", "r2SCAN_top_of_the_lowest_path_found_that_passes_through_A_as_relaxed_eV": 1.4}, "r2SCAN_as_relaxed_by_sites_in_the_supercell_eV": {"96": 1.31, "300": 1.33, "96, for the larger cell's form and saddle": 1.33}, "structures": {"about": "The cells are the host's r²SCAN ones. The atoms are those within 4.5 Å of the guest, in Å from it, as r²SCAN relaxed them. The saddle needn't lie beside the lowest form.", "space_group": "P6_3mc (186)", "conventional_cell_ang": [[3.183, 0.0, 0.0], [-1.591, 2.757, 0.0], [0.0, 0.0, 5.183]], "supercell_ang": [[0.0, 0.0, 15.55], [15.915, 0.0, 0.0], [-7.957, 13.783, 0.0]], "lowest_form": ["Sn 0.00 0.00 0.00", "N -0.03 1.96 -0.66", "N -1.78 -0.83 -0.76", "N 1.76 -0.71 -0.93", "N -0.02 0.18 2.14", "Ga 0.31 -2.28 1.04", "Ga -1.78 -2.67 -0.15", "Ga -1.65 -0.80 2.67", "Ga 1.68 -2.62 -0.89", "Ga 3.24 0.12 -0.02", "Ga -1.67 -0.81 -2.70", "N -0.06 0.12 -3.28", "Ga -0.03 1.96 -2.63", "Ga 1.59 2.87 0.01", "Ga -3.29 0.12 -0.01", "Ga 1.62 -0.76 2.77", "Ga -1.64 2.87 0.01", "Ga 1.62 -0.69 -2.84", "Ga -0.03 2.02 2.67", "N -1.54 -2.68 1.95", "N 3.14 0.08 1.94", "N -0.06 -3.62 -0.71", "N -3.20 0.09 1.95", "N 3.17 1.95 -0.65", "N 1.57 2.86 1.96", "N -3.22 1.94 -0.64", "N -1.62 2.87 1.96", "N 1.51 -2.73 2.37", "N 1.58 -2.67 -3.14"], "highest_saddle": ["Sn 0.00 0.00 0.00", "N 0.47 -0.01 1.95", "N -1.35 1.03 -1.16", "Ga 1.41 -0.73 -1.74", "Ga -1.19 0.94 2.34", "Ga -2.81 -0.09 -0.52", "N 2.40 0.87 -1.34", "N 0.66 -2.47 -1.50", "N -2.62 -0.08 1.45", "Ga 0.56 -1.98 2.19", "Ga -1.12 2.81 -0.48", "Ga -1.02 -2.92 -0.58", "Ga 2.20 0.87 2.19", "N -1.06 2.68 1.48", "N -1.01 -2.83 1.40", "Ga -1.06 0.83 -3.09", "N -2.61 -1.93 -1.16", "Ga 2.15 2.67 -0.53", "N 0.63 -0.18 -3.58", "N 2.13 2.64 1.42", "N 0.54 3.56 -1.15", "Ga 2.21 -3.05 -0.50", "N 2.13 -2.85 1.43", "Ga -2.62 -1.94 2.08", "Ga 3.86 -0.09 -0.49", "N 3.72 -0.10 1.44", "Ga 0.52 -2.29 -3.42", "Ga 2.34 0.97 -3.32", "Ga 0.55 3.58 2.10", "N 3.68 -1.93 -1.19", "N -1.10 0.85 4.21"]}, "warnings_in_any_run_including_those_set_aside": {"cutoff_below_recommended": "The cutoff of 420 eV is below the recommended 500 eV.", "barrier_in_doubt": "The path is highest at an end point, so it has no barrier, to the accuracy of force_tolerance.", "neb_end_point": "The last end point is at least 0.121 eV higher than another geometry on the same side of the energy maximum, so the barrier from this end point is underestimated.", "lost_moment": "An atom or the cell lost its initial magnetic moment."}, "run_times": ["a first look at one charge, with several r²SCAN relaxations side by side, in our DFT code (97 atoms): 231 s on 16 vCPUs (AMD EPYC).", "a stretch of the search, which is many r²SCAN relaxations and elastic bands, in our DFT code, 12 runs (97 to 301 atoms): 472 to 8,146 s each on 16 vCPUs (AMD EPYC).", "r²SCAN single point, in our DFT code, 2 runs (97 atoms): 25 to 30 s each on 16 vCPUs (AMD EPYC).", "r²SCAN single point, at the higher cutoff and on the finer mesh, in our DFT code, 8 runs (301 atoms): 372 to 471 s each on 16 vCPUs (AMD EPYC).", "relaxations in r²SCAN and then in HSE06, in our DFT code, 2 runs (97 atoms): 93 to 114 s each on 16 vCPUs (AMD EPYC).", "elastic bands in r²SCAN and then in HSE06, with their ends' relaxations, in our DFT code, 6 runs (97 atoms): 345 to 1,143 s each on 16 vCPUs (AMD EPYC).", "HSE06 single point, in our DFT code (97 atoms): 69 s on 16 vCPUs (AMD EPYC).", "r²SCAN single points that test a closed shell against spin-polarised states, in our DFT code (301 atoms): 1,045 s on 16 vCPUs (AMD EPYC).", "r²SCAN and HSE06 single points that test a closed shell against spin-polarised states, in our DFT code, 2 runs (97 atoms): 428 to 467 s each on 16 vCPUs (AMD EPYC)."]}